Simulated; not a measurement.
{"formula": "Fr4BrCl3", "space_group": "Cmmm", "property": "refractive index and optical absorption", "method": {"name": "r²SCAN+rVV10 by independent particles, moved to HSE06's gap, without excitons, local fields, phonons or spin–orbit coupling", "program": "dft", "known_error": "In our tests on 54 crystals with direct gaps over 1.2 eV, it missed the refractive index measured below the gap by 3% on average, while Abbe numbers were about a quarter too high, and absorption near the edge was often only half the measured."}, "notes": ["The onsets rest on HSE06's gap, which is too narrow in such halides, and leave out excitons, which lower a real edge and so take back part of that error. In our tests on five, that gap lay from 1.5 eV under the measured edge of absorption to 0.3 above it.", "The remaining notes are on the crystal's structure and ground state.", "Nearly all the compounds of Fr from which the hull is built are copies of like elements' compounds, so a missing competing phase is likelier than usual.", "The gap of a halide in r²SCAN+rVV10 is typically 25 to 35% too narrow, by our tests.", "With spin–orbit coupling a gap in r²SCAN+rVV10 is usually too narrow, so it needn't be nearer the real one than the gap without."], "caution": "Some of these results are doubtful; see the notes after them.", "structure": {"cell": {"a": 10.105, "b": 14.291, "c": 5.052}, "sites": [["Fr", "4g", 0.2413, 0, 0], ["Fr", "4j", 0, 0.2458, 0.5], ["Br", "2c", 0.5, 0, 0.5], ["Cl", "2d", 0, 0, 0.5], ["Cl", "4e", 0.25, 0.25, 0]], "relaxed_in": "r²SCAN+rVV10", "starting_structure": "a guess, made by putting other elements into another crystal's structure, with its cell estimated from like compounds, by learned potentials and a fit to DFT's volumes"}, "values": {"refractive_index_at_long_wavelengths": 1.63, "electronic_permittivity": 2.65, "refractive_index_at_589_nm": 1.65, "birefringence_at_long_wavelengths": 0.001, "birefringence_at_589_nm": 0.001, "abbe_number": 43, "onset_of_direct_absorption_at_1_per_μm_eV": 5.49, "onset_above_band_gap_eV": 0.21, "onset_of_direct_absorption_at_10_per_μm_eV": 6.28, "direct_absorption_at_589_nm_per_μm": 0, "efficiency_of_an_ideal_solar_cell_0.5_μm_thick_by_direct_absorption_percent": 0.0}, "ground_state": {"method": "r²SCAN+rVV10", "program": "dft", "energy_above_hull_meV_per_atom": 52, "magnetic_order": "none"}, "notes_on_the_results": {"notes": ["Every transition is moved up by 0.73 eV, which makes the least direct gap 5.30 eV, as in HSE06. The band gap in HSE06 is 5.27 eV, and without phonons nothing is absorbed between the two.", "The transition across r²SCAN+rVV10's least direct gap, at Γ, is weak: its Kane energy 2|p|²/m is 0.96 eV, as a mean over polarisations (0.00 along a, 0.99 along b and 1.9 along c). That is summed over the 2 transitions within about 0.03 eV of the lowest. The first transition at that point whose mean Kane energy is 1 eV or more lies 0.22 eV higher.", "The polarisations' onsets lie close together: their spread, from where one reaches 1 per μm to where all do, is 0.06 eV.", "Up to 12 eV, the mean ε₂, smoothed by 0.1 eV, has peaks of 2.2 at 8.2 eV and 3.4 at 10.3 eV.", "Spin–orbit coupling, which is left out, narrows the least direct gap by 0.22 eV, and may move the onsets by as much."]}, "run_times": {"this_property": ["HSE06 single point (8 atoms, 16 k-points): 13 s on 16 vCPUs (AMD EPYC).", "r²SCAN+rVV10 single point with independent-particle optics, 2 runs (8 atoms, 54 k-points): 18 s (1 k-point for the optics, 32 empty bands) and 6.8 min (60 empty bands, k·p interpolation between the k-points) on 4 vCPUs.", "Together these used 32 vCPU-minutes."]}}